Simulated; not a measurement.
{"formula": "Am2O2I", "space_group": "C2/m", "property": "band gap", "method": {"name": "HSE06, without phonons or spin–orbit coupling", "program": "our DFT code", "known_error": "We have no test on such magnets, and in our tests on four magnetic dioxides of actinides HSE06 missed the measured gap by 0.3 eV on average."}, "notes": ["The least direct gap is taken within one spin.", "With americium this gap may depend on the code: in our one test, of its diiodide, VASP's was 0.4 eV narrower than our DFT code's.", "HSE06's band edges were sought on its k-mesh, at points where the ground state's bands lie at or near their edges, and where its own levels pointed to a narrower gap. So a place that symmetry doesn't fix is usually taken from those bands, and is only rough.", "HSE06 with spin–orbit coupling isn't set up here for magnets.", "Spin–orbit coupling, which is left out, splits a partly filled f shell, and may change this gap markedly.", "Coordinates of k are in the reciprocal axes of the conventional cell.", "The remaining notes are on the crystal's structure and ground state.", "Nearly all the compounds of Am from which the hull is built are copies of like elements' compounds, so a missing competing phase is likelier than usual.", "A partly filled 5f shell has several states in r²SCAN, and a calculation can end in one that is up to 0.1 eV per atom above the lowest, with another gap and another ranking of the magnetic orders. In our tests, r²SCAN's volumes for metals with moments on americium ran from 4 to 15% too large. In our tests against measurement, r²SCAN bound trivalent americium too weakly, by about 0.8 eV for each Am atom, and tetravalent by 0.4. So it can make americium divalent where it really isn't.", "The ground state's moments on americium are the spins alone, without the orbital moments that spin–orbit coupling brings. In trivalent americium, the usual kind, the orbital moment cancels the spin, so americium may really have no moment.", "DFT can miss strong correlation in the 5f bands of americium, so the real states at the Fermi level may be quite different.", "Without a U, r²SCAN can turn an insulating oxide or halide with moments into a metal.", "r²SCAN can give a metal moments that are too large, or that the real one lacks, and can choose the wrong order."], "caution": "The crystal's structure or ground state is in some doubt; see the notes after the results.", "structure": {"cell": {"a": 12.848, "b": 4.035, "c": 9.898, "beta": 118.47}, "sites": [["Am", "4i", 0.0191, 0, 0.2825], ["Am", "4i", 0.3411, 0, 0.9403], ["O", "4i", 0.1558, 0, 0.9388], ["O", "4i", 0.4674, 0, 0.8305], ["I", "4i", 0.3274, 0, 0.3773]], "relaxed_in": "r²SCAN", "starting_structure": "a guess, made by putting other elements into another crystal's structure, with its cell estimated from like compounds, by learned potentials and a fit to DFT's volumes"}, "values": {"band_gap_eV": 0.4, "gap_type": "indirect", "valence_top_at": "near k = (1, 0.33, −0.33)", "conduction_bottom_at": "Γ", "least_direct_gap_eV": 0.56, "least_direct_gap_at": "Γ", "band_gap_with_spin_orbit_eV": null}, "ground_state": {"method": "r²SCAN", "program": "our DFT code", "energy_above_hull_meV_per_atom": 0, "band_gap_eV": 0.0, "band_gap_with_spin_orbit_eV": 0.0, "magnetic_order": "ferromagnetic"}, "notes_on_the_results": {"notes": ["Both edges belong to the majority spin.", "The remaining notes are on the crystal's structure and ground state.", "Spin–orbit coupling takes the ground state's density of states at the Fermi level from 0.41 to 0.94 per eV per atom. So large a change may come from a sharp peak, and is then unreliable."]}, "run_times": {"this_property": ["Our DFT code, HSE06 single point with band energies, 3 runs (10 atoms, 81 k-points, spin-polarised): from 9.7 min (bands at 8 k-points) to 21 min (bands at 5 k-points) on 16 vCPUs (Intel Xeon), summing to 51 min.", "Our DFT code, PBEsol+U single point, 2 runs (10 atoms, 16 k-points, spin-polarised): 21 s each on 4 vCPUs (Intel Xeon).", "Our DFT code, PBEsol+U search for the lowest filling of the orbitals (10 atoms, 16 k-points, spin-polarised, light settings): 97 s on 4 vCPUs (Intel Xeon).", "Together these used 14 vCPU-hours."]}}